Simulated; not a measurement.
{"series": "Capture at the levels of P_C–N_i in 4H-SiC", "what_changes": "the charge", "about": "These values are gathered from the members' own records, and the series may have further members that aren't given here. A pair of members is compared in the methods that have both. The methods disagree on it if two put it in opposite orders, each by more than any stated margin, and it's otherwise too close to tell if one is within that margin. Signs are counted likewise. A percentage is null where the mean size is within the margin. Agreement between methods doesn't show that they're right.", "quantities": [{"quantity": "the level above the valence band, in eV", "methods_and_checks": ["DFT, in supercells of 120 to 224 sites, with the screened hybrid HSE06, r²SCAN with 1/ε∞ of exact exchange (DD-r²SCAN), the middle-range hybrid HISS and plain r²SCAN. Each has its own band edges and its own curves, along the line between the two charges' minima. A small v is a vacancy. HSE06's levels passed their lab check, missing 55 measured ones, mostly in Si, Ge and GaN, by 0.13 eV on average (10% of the gap), while HISS's and r²SCAN's failed it. HSE06's differences within a host missed by 0.14 eV, nearly their own mean size, its only three in oxides were about 0.4 eV too shallow, and no gate oxide or silicon nitride was checked."], "members": [{"member": "(+2/+1)", "note": "It lies on the quasi-cubic site of C. Its own record has further notes. At the charge +2 the two parts aren't bonded to each other, but lie on opposite sides of one Si. At the charge +1 the two parts aren't bonded to each other, but lie on opposite sides of one Si.", "HSE06": 0.62, "DD-r²SCAN": 0.64, "HISS": 0.76, "r²SCAN": 0.24}, {"member": "(+1/0)", "note": "It lies on the quasi-cubic site of C. Its own record has further notes. At the charge +1 the two parts aren't bonded to each other, but lie on opposite sides of one Si. At the charge 0 the two parts aren't bonded to each other, but lie on opposite sides of one Si.", "HSE06": 0.89, "DD-r²SCAN": 1.12, "HISS": 1.27, "r²SCAN": 0.58}], "agreement": {"margin": 0.03, "all methods": {"on_each_member's_sign": {"agree": 2, "disagree": 0}, "on_each_pair's_order": {"disagree": 0}}, "DD-r²SCAN against HSE06": {"on_each_member's_sign": {"agree": 2, "disagree": 0}, "on_each_pair's_order": {"disagree": 0}, "mean_difference": 0.125, "mean_absolute_difference_as_percent_of_the_mean_size": 16.6, "mean_absolute_difference_in_changes_between_members_as_percent_of_their_mean_size": 77.8}, "HISS against HSE06": {"on_each_member's_sign": {"agree": 2, "disagree": 0}, "on_each_pair's_order": {"disagree": 0}, "mean_difference": 0.26, "mean_absolute_difference_as_percent_of_the_mean_size": 34.4, "mean_absolute_difference_in_changes_between_members_as_percent_of_their_mean_size": 88.9}, "r²SCAN against HSE06": {"on_each_member's_sign": {"agree": 2, "disagree": 0}, "on_each_pair's_order": {"disagree": 0}, "mean_difference": -0.345, "mean_absolute_difference_as_percent_of_the_mean_size": 45.7, "mean_absolute_difference_in_changes_between_members_as_percent_of_their_mean_size": 25.9}}}, {"quantity": "the mean of the two charges' relaxation energies, in eV", "methods_and_checks": ["DFT, in supercells of 120 to 224 sites, with the screened hybrid HSE06, r²SCAN with 1/ε∞ of exact exchange (DD-r²SCAN), the middle-range hybrid HISS and plain r²SCAN. Each has its own band edges and its own curves, along the line between the two charges' minima. A small v is a vacancy. These missed their lab check: 20 in HSE06, mostly in GaN, were too large by 0.17 eV on average (53% of their mean), as an offset and not a factor, though changes within a host were good to 28%."], "members": [{"member": "(+2/+1)", "note": "It lies on the quasi-cubic site of C. Its own record has further notes. At the charge +2 the two parts aren't bonded to each other, but lie on opposite sides of one Si. At the charge +1 the two parts aren't bonded to each other, but lie on opposite sides of one Si.", "HSE06": 0.5, "DD-r²SCAN": 0.5, "HISS": 0.57, "r²SCAN": 0.43}, {"member": "(+1/0)", "note": "It lies on the quasi-cubic site of C. Its own record has further notes. At the charge +1 the two parts aren't bonded to each other, but lie on opposite sides of one Si. At the charge 0 the two parts aren't bonded to each other, but lie on opposite sides of one Si.", "HSE06": 1.26, "DD-r²SCAN": 1.31, "HISS": 1.41, "r²SCAN": 1.2}], "agreement": {"margin": 0.03, "all methods": {"on_each_member's_sign": {"agree": 2, "disagree": 0}, "on_each_pair's_order": {"disagree": 0}}, "DD-r²SCAN against HSE06": {"on_each_member's_sign": {"agree": 2, "disagree": 0}, "on_each_pair's_order": {"disagree": 0}, "mean_difference": 0.025, "mean_absolute_difference_as_percent_of_the_mean_size": 2.8, "mean_absolute_difference_in_changes_between_members_as_percent_of_their_mean_size": 6.6}, "HISS against HSE06": {"on_each_member's_sign": {"agree": 2, "disagree": 0}, "on_each_pair's_order": {"disagree": 0}, "mean_difference": 0.11, "mean_absolute_difference_as_percent_of_the_mean_size": 12.5, "mean_absolute_difference_in_changes_between_members_as_percent_of_their_mean_size": 10.5}, "r²SCAN against HSE06": {"on_each_member's_sign": {"agree": 2, "disagree": 0}, "on_each_pair's_order": {"disagree": 0}, "mean_difference": -0.065, "mean_absolute_difference_as_percent_of_the_mean_size": 7.4, "mean_absolute_difference_in_changes_between_members_as_percent_of_their_mean_size": 1.3}}}, {"quantity": "the classical barrier to capturing a hole, in eV, where the level is in the gap and the curves give one under 2.5", "methods_and_checks": ["DFT, in supercells of 120 to 224 sites, with the screened hybrid HSE06, r²SCAN with 1/ε∞ of exact exchange (DD-r²SCAN), the middle-range hybrid HISS and plain r²SCAN. Each has its own band edges and its own curves, along the line between the two charges' minima. A small v is a vacancy. These missed their lab check: half of 16 in HSE06 were 0.12 to 2.3 eV where the measured activation energy is under 0.09, so a high one doesn't show that the real capture is slow."], "members": [{"member": "(+2/+1)", "note": "It lies on the quasi-cubic site of C. Its own record has further notes. At the charge +2 the two parts aren't bonded to each other, but lie on opposite sides of one Si. At the charge +1 the two parts aren't bonded to each other, but lie on opposite sides of one Si.", "HSE06": 0.01, "DD-r²SCAN": 0.02, "HISS": 0.03, "r²SCAN": 0.02}, {"member": "(+1/0)", "note": "It lies on the quasi-cubic site of C. Its own record has further notes. At the charge +1 the two parts aren't bonded to each other, but lie on opposite sides of one Si. At the charge 0 the two parts aren't bonded to each other, but lie on opposite sides of one Si.", "HSE06": 0.05, "r²SCAN": 0.01}]}]}